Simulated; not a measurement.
{"film": "amorphous In–Ga–Zn oxide (In:Ga:Zn = 2:1:2)", "defect": "an oxygen vacancy", "method": "Plane-wave PAW DFT in VASP 6.6.1, with the potentials In_d, Ga_d_GW, Zn, O and H, at 450 eV, in a periodic amorphous cell of about 72 metal atoms, made self-consistent at the one k-point (¼, ¼, ¼). Each run begins with a rough one in PBEsol, which in a charged cell gives a BRMIX warning, as it starts from neutral atoms. Every run is a single point at a structure that r²SCAN relaxed in our DFT code, in a cell that a learned potential had quenched. A defect's structure is a minimum from a search about one site. It needn't be the lowest there, nor its charge the stable one. The cell has one defect for about 100 O, and a uniform background cancels any charge. Its O are matched to the perfect film's by the least movement, which also names any vacant site, and a distance from the defect is from the nearest of that site and its H. r²SCAN and LAK are meta-GGAs, and HSE06 is a screened hybrid. A shift is a core electron's binding energy, as XPS sees it, less its element's mean in the perfect cell. An initial-state shift has no hole, and is that of the depth of r²SCAN's 1s level, for the metals too. A shift with the hole comes from the cost in total energy of taking an electron from one atom's O 1s, In 3d, Ga 2p or Zn 2p shell and out of the cell, while the valence electrons relax, without spin, and the atoms and the other core electrons are held. That cost less the 1s level's depth is set against its mean over eight O, or two atoms of that metal, drawn at random from the perfect cell, and the difference is added to the initial-state shift. A defect's cell is aligned with the perfect one on the levels of the half of the atoms that lie furthest from the defect. The atoms described are any hydroxyl's O, the nearest metal to any H on metal and, where electrons are trapped, the nearby metal or pair of metals whose spheres gain most s electrons in r²SCAN. Beside an H, those must also match the metals that hold the electrons in our DFT code. If that leaves no O or no metal, the most changed one is added, which is that within 4 Å whose 1s level the defect moves most, up or down. In, Ga and Zn count as bonded to O within 2.65, 2.35 and 2.5 Å, and to H within 2.45, 2.2 and 2.25, and H to O within 1.3.", "film's_making": "The film is modelled by 7 cubic, periodic and stoichiometric cells of 161 atoms, with no surface and no hydrogen of their own. A learned potential cooled each from a melt, at 10 K/ps from 1,900 to 700 K, at no pressure. 1 more of this film's cells was dropped for beginning to crystallise. r²SCAN relaxed the cells to zero pressure, though a cube keeps a shear stress of about 1 GPa, and aged them: it put a vacancy (neutral, and +2) or a proton at each O, or a hydride beside each metal atom, relaxed, undid that and relaxed again, and kept any form that was over 0.04 eV lower with no O–O or metal–metal bond. A wider search can still find lower ones. A sputtered or ALD film isn't made so, and its structure may differ.", "known_errors": "An initial-state shift can have the wrong sign beside a defect: in our first 450 or so defects, r²SCAN's hole added 0.4 to 1.0 eV at a hydroxyl, and took 0.3 to 1.0 eV from a metal with trapped electrons, 0.2 ± 0.1 from a hydride's metal and 0.1 ± 0.2 from an O beside a vacancy. Beside a charged defect that was alone, with no free carriers, the shifts would be roughly 0.2 eV higher for each positive charge and lower for each negative one, which can be 100% of them, and that isn't added. The few drawn atoms leave the zero of the shifts with a hole unsure by about 0.04 eV, or 8% of a shift of 0.5 eV. In five defects' cells, a cutoff of 600 eV or four k-points moved r²SCAN's shifts by at most 0.01 eV, or 2% of their mean size. Between gases, such shifts were within about 5% of those of PySCF with all electrons, though each metal had only two or three gases. No larger cell was tried, and no second code has repeated a film.", "lab_check": "Against hydroxyls' measured O 1s shifts in eight crystalline hydroxides and oxyhydroxides, r²SCAN's were 14% (0.16 eV) off on average, mostly too small, which passes our bar of 25%. LAK's and HSE06's were 12% off. In amorphous InGaZnO₄, ZnGa₂O₄ and ZnAl₂O₄, seven separations of O 1s from a metal's line, less the same in that metal's own oxide, were 92% (0.23 eV) off in r²SCAN, which misses that bar, though the sources themselves scatter by 0.1 to 0.3 eV. The shifts of metal–metal bonds in GaSe and InSe had the right sign and were 33% too small, but are too few for a test. No shift at a vacancy or a hydride was checked.", "series": "XPS shifts: oxygen vacancies in amorphous In–Ga–Zn oxide (In:Ga:Zn = 2:1:2)", "cell": {"name": "cell 1, site 93", "atoms_with_no_defect": "In28 Ga14 Zn28 O91", "side_Å": 12.74, "film's_density_g/cm³": 6.03}, "charge": "0", "metals_about_the_vacant_site_in_the_perfect_film": "In2Zn2", "atoms_within_4_Å_of_the_defect_or_described_below,_by_their_numbers_in_this_cell,_xyz_in_Å": "the vacant site: 0.00 0.00 0.00; Zn 66: -0.61 1.22 1.17; In 6: 1.74 0.46 0.50; Zn 44: -0.49 -1.92 1.02; In 24: -0.10 0.21 -2.44; O 140: 1.32 -1.41 1.54; O 105: -1.57 1.61 -1.71; In 19: -2.83 0.16 -0.74; O 145: -2.45 -1.44 0.73; O 106: -1.85 -1.07 -2.21; O 158: 1.39 -1.36 -2.43; O 159: -2.64 1.24 1.09; O 130: -0.89 0.44 2.98; O 144: 1.20 1.82 -2.30; O 121: -0.14 3.07 0.82; O 72: -0.21 -3.12 -0.57; O 139: 3.36 0.24 -0.70; O 96: 2.02 1.21 2.55; Ga 39: 1.41 -2.88 -1.39; In 27: -0.24 3.29 -1.29; Zn 42: -2.63 -0.35 2.39; Zn 68: -1.20 -2.98 -2.22; Zn 67: 1.56 3.16 1.85", "about_this_form": ["In r²SCAN this form's highest filled level lies over the conduction edge or within 0.3 eV of it, so in a larger cell the band may take its electrons.", "The perfect film here is a lower form of the cell, to which the search for this defect led, though the drawn atoms are the first form's."], "atoms": [{"line": "O 1s of atom 145", "is": "the most changed O within 4 Å", "neighbours_(and_how_many_O_each_metal_has)": "Zn at 2.00 Å (4 O), Zn at 2.03 Å (4 O), In at 2.08 Å (4 O), In at 2.20 Å (5 O)", "from_the_defect_Å": 2.93, "in_the_perfect_film": "Zn at 1.98 Å (4 O), In at 2.04 Å (4 O), In at 2.16 Å (5 O), Zn at 2.17 Å (5 O)", "moved_from_there_Å": 0.12, "initial-state_shift_in_r²SCAN_eV": 0.71, "of_which_the_change_from_the_perfect_film_eV": 0.4, "shift_with_the_hole_eV": {"r²SCAN": 0.46, "LAK": 0.43, "HSE06": 0.49}}, {"line": "In 3d of atom 6", "is": "a metal with a share of the trapped electrons", "neighbours": "O at 2.04, 2.18 and 2.19 Å; nearest metal Zn at 2.56 Å", "from_the_defect_Å": 1.87, "in_the_perfect_film": "O at 2.00, 2.07, 2.12 and 2.13 Å; nearest metal Zn at 2.93 Å", "moved_from_there_Å": 0.38, "s_electrons_gained_in_r²SCAN": 0.11, "initial-state_shift_in_r²SCAN_eV": 0.05, "of_which_the_change_from_the_perfect_film_eV": 0.02, "shift_with_the_hole_eV": {"r²SCAN": -0.7, "LAK": -0.72, "HSE06": -0.78}}, {"line": "Zn 2p of atom 66", "is": "a metal with a share of the trapped electrons", "neighbours": "O at 1.94, 1.99 and 2.03 Å; nearest metal In at 2.56 Å", "from_the_defect_Å": 1.8, "in_the_perfect_film": "O at 1.89, 1.94, 2.00 and 2.03 Å; nearest metal Zn at 2.83 Å", "moved_from_there_Å": 0.18, "s_electrons_gained_in_r²SCAN": 0.05, "initial-state_shift_in_r²SCAN_eV": 0.8, "of_which_the_change_from_the_perfect_film_eV": 0.77, "shift_with_the_hole_eV": {"r²SCAN": -0.18, "LAK": -0.27, "HSE06": -0.29}}], "other_atoms_within_4_Å": {"columns": "the atom (and its neighbours), its distance from the defect in Å, its initial-state shift in r²SCAN, and the change in that from the perfect film, in eV", "rows": ["Zn 44 (4 O, was 5 O) 2.23 0.27 0.52", "In 24 (5 O, was 6 O) 2.45 0.20 0.49", "O 140 (InGaZn) 2.47 -0.13 0.18", "O 105 (In3Zn) 2.83 0.21 0.26", "In 19 (5 O) 2.93 0.21 0.23", "O 106 (In2Zn2) 3.07 0.35 0.23", "O 158 (InGaZn) 3.11 0.22 0.15", "O 159 (In2Zn2) 3.11 0.38 0.24", "O 130 (InZn3) 3.14 0.14 0.08", "O 144 (In3) 3.17 -0.41 0.21", "O 121 (InZn2) 3.18 -0.34 0.06", "O 72 (GaZn2) 3.18 0.35 -0.01", "O 139 (In2Zn) 3.45 -0.36 -0.18", "O 96 (In2Zn2) 3.47 -0.21 -0.24", "Ga 39 (4 O) 3.50 0.42 0.06", "In 27 (6 O) 3.55 0.18 0.11", "Zn 42 (4 O) 3.57 0.61 0.15", "Zn 68 (4 O) 3.91 0.49 0.00", "Zn 67 (5 O) 3.98 -0.38 -0.01"]}, "initial-state_shifts_in_r²SCAN_of_the_cell's_90_O": {"mean_change_from_the_perfect_film_of_the_12_within_4_Å_eV": 0.11, "greatest_eV": {"here": 0.96, "at_the_same_sites_in_the_perfect_film": 0.89}, "number_over_+0.8_eV": {"here": 1, "at_the_same_sites_in_the_perfect_film": 1}}, "mean_seconds_for_one_hole_on_16_vCPUs,_with_the_last_two_starting_from_r²SCAN's_orbitals": {"the start in PBEsol": 463, "r²SCAN": 533, "LAK": 638, "HSE06": 3063}, "run_times": ["r²SCAN ground state, with core levels and field gradients, in VASP, 2 runs (160 to 161 atoms): 559 to 572 s each on 16 vCPUs (AMD EPYC, Intel Xeon).", "single points with a core hole in r²SCAN, then LAK, then HSE06, in VASP, 3 runs (160 atoms): 3,974 to 5,124 s each on 16 vCPUs (AMD EPYC).", "LAK ground state, with core levels and field gradients, in VASP (160 atoms): 625 s on 16 vCPUs (Intel Xeon).", "HSE06 ground state, with core levels and field gradients, in VASP (160 atoms): 3,331 s on 16 vCPUs (AMD EPYC)."]}